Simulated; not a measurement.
{"formula": "CuHAsO4·H2O", "space_group": "P-1", "property": "magnetic ground state among collinear orders", "method": {"name": "r²SCAN+rVV10", "program": "dft", "known_error": "On insulators without a U in our tests, it told rightly whether a magnet has a net moment or is an antiferromagnet in 124 of 135, missed measured ordered moments by 0.4 μB on average, and gave an order to 9 of 22 that really have none. Its competing phases and elements may have used any of our builds. Put on one zero, their energies agreed within 0.13 meV per atom in nine of ten, but about one magnetic run in fifty ended in another state."}, "notes": ["The moments are spins alone, and a site's is that within a sphere whose radius is about 0.4 of its atom's shortest bond.", "A label such as Cu1 counts that element's sites, in the structure's order.", "Without a U, the gap in r²SCAN+rVV10 of a compound with moments on an open d shell can be several times too narrow."], "caution": "Some of these results are doubtful; see the notes after them.", "values": {"magnetic_order": "antiferromagnetic", "kind_of_order_is_decided_in_this_method": true, "net_moment_μB_per_formula_unit": 0.0, "site_moments_μB": {"Cu1": [0.71, -0.71], "Cu2": [0.71, -0.71], "Cu3": [0.7, -0.7], "Cu4": [0.71, -0.71], "O2": [0.06, -0.06], "O9": [0.05, -0.05], "O16": [0.05, -0.05], "O17": [0.05, -0.05], "O18": [0.06, -0.06]}, "list_of_orders": [{"order": "the ground state's order (spins opposed in all of the Cu2–Cu2 pairs at 3.00 Å, all of the Cu1–Cu4 pairs at 3.18 Å, none of the Cu2–Cu3 pairs at 3.38 Å and all of the Cu1–Cu2 pairs at 5.98 Å)", "energy_meV_per_magnetic_atom": -14.1}, {"order": "spins opposed in all of the Cu2–Cu2 pairs at 3.00 Å, all of the Cu1–Cu4 pairs at 3.18 Å, none of the Cu2–Cu3 pairs at 3.38 Å and none of the Cu1–Cu2 pairs at 5.98 Å", "energy_meV_per_magnetic_atom": -14.1}, {"order": "spins opposed in all of the Cu2–Cu2 pairs at 3.00 Å, all of the Cu1–Cu4 pairs at 3.18 Å, all of the Cu2–Cu3 pairs at 3.38 Å and all of the Cu1–Cu2 pairs at 5.98 Å", "energy_meV_per_magnetic_atom": -13.7}, {"order": "parallel spins", "energy_meV_per_magnetic_atom": 0}]}, "structure": {"cell": {"a": 6.401, "b": 8.042, "c": 15.52, "alpha": 86.45, "beta": 83.43, "gamma": 84.44}, "sites": [["Cu", "2i", 0.1116, 0.146, 0.0487], ["Cu", "2i", 0.1474, 0.0868, 0.4323], ["Cu", "2i", 0.3617, 0.3636, 0.5429], ["Cu", "2i", 0.3871, 0.4087, 0.9389], ["H", "2i", 0.0559, 0.1644, 0.2797], ["H", "2i", 0.0949, 0.9024, 0.1672], ["H", "2i", 0.1118, 0.6308, 0.2405], ["H", "2i", 0.1477, 0.3168, 0.3192], ["H", "2i", 0.1589, 0.5046, 0.6867], ["H", "2i", 0.2104, 0.6589, 0.8528], ["H", "2i", 0.2746, 1.0143, 0.1781], ["H", "2i", 0.3457, 0.9226, 0.7494], ["H", "2i", 0.3661, 0.8254, 0.3556], ["H", "2i", 0.3346, 0.6213, 0.6935], ["H", "2i", 0.3925, 0.3827, 0.775], ["H", "2i", 0.4312, 0.1984, 0.8221], ["As", "2i", 0.0852, 0.5579, 0.1031], ["As", "2i", 0.1404, 0.6363, 0.4105], ["As", "2i", 0.3511, 0.9732, 0.6043], ["As", "2i", 0.3944, 0.8552, 0.9059], ["O", "2i", 0.0218, 0.3739, 0.1471], ["O", "2i", 0.0797, 0.3236, 0.5213], ["O", "2i", 0.0993, 0.3439, 0.958], ["O", "2i", 0.0813, 0.6944, 0.1848], ["O", "2i", 0.1079, 0.5171, 0.3297], ["O", "2i", 0.1275, 0.0199, 0.1634], ["O", "2i", 0.158, 0.1928, 0.3171], ["O", "2i", 0.1513, 0.9541, 0.5436], ["O", "2i", 0.1662, 0.9124, 0.9657], ["O", "2i", 0.2082, 0.8255, 0.3597], ["O", "2i", 0.2709, 0.875, 0.7023], ["O", "2i", 0.3123, 0.5052, 0.6863], ["O", "2i", 0.3237, 0.5513, 0.0425], ["O", "2i", 0.3466, 0.5707, 0.4683], ["O", "2i", 0.3659, 0.6692, 0.8587], ["O", "2i", 0.3912, 0.1705, 0.6261], ["O", "2i", 0.4091, 0.1788, 0.0305], ["O", "2i", 0.4325, 0.1386, 0.4406], ["O", "2i", 0.4523, 0.3185, 0.8244], ["O", "2i", 0.4541, 0.9897, 0.8211]], "relaxed_in": "r²SCAN+rVV10", "starting_structure": "a measured one from the Crystallography Open Database"}, "ground_state": {"method": "r²SCAN+rVV10", "program": "dft", "energy_above_hull_meV_per_atom": 0}, "notes_on_the_results": {"notes": ["By their coarse meshes of k-points, the list's energies can be several meV off.", "Spins are opposed in all of the Cu2–Cu2 pairs at 3.03 Å and in all of the Cu4–Cu4 pairs at 3.04 Å.", "This is the lowest state found from 54 collinear starts. The list's distances and energies, per Cu, are from rougher runs with fewer k-points, on the structure relaxed from parallel spins. With the two compared states relaxed and with the full k-points, this state lies 15.5 meV per Cu below parallel spins. The list leaves out further states, from −13.7 up."]}}